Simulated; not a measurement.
{"formula": "Ti2InC", "space_group": "P6_3/mmc", "property": "relaxed structure and ground state", "method": {"name": "LAK", "program": "VASP 6.6.1", "in_general": "The crystal is relaxed with density functional theory in VASP, a plane-wave PAW code, using LAK, a meta-GGA functional, with spin. DFT starts from a learned potential's guess (PET-MAD or PET-OMat) where that lies near the starting structure, and from the starting structure too where the guess goes far. A few collinear magnetic orders are tried wherever a moment survives, and the relaxation keeps the starting symmetry unless such an order lowers it. All this is at 0 K, for perfectly ordered crystals, without zero-point energy, spin–orbit coupling, a Hubbard U or long-range dispersion forces. VASP gives the energies, forces and stresses, and our own optimiser moves the atoms and the cell, with the stress corrected for the finite cutoff."}, "structure": {"cell": {"a": 3.159, "c": 14.327}, "sites": [["Ti", "4f", "1/3", "2/3", 0.5778], ["In", "2c", "1/3", "2/3", 0.25], ["C", "2a", 0, 0, 0]], "relaxed_in": "LAK", "starting_structure": "a calculated one from the Materials Project", "before_relaxation": {"space_group": "P6_3/mmc", "cell": {"a": 3.136, "c": 14.131}, "sites": [["Ti", "4f", "1/3", "2/3", 0.5788], ["In", "2c", "1/3", "2/3", 0.25], ["C", "2a", 0, 0, 0]]}}, "values": {"volume_Å3_per_atom": 15.47, "density_g_per_cm3": 5.97, "formation_energy_eV_per_atom": -0.697, "band_gap_eV": 0.0, "magnetic_order": "none"}, "notes_on_the_results": {"notes": ["Relaxed Ti₂InC: space group P6_3/mmc, 8 atoms in the primitive cell, 15.47 Å³ per atom, 5.97 g/cm³", "Neighbours: Ti has 3 C at 2.14 Å, 9 Ti (3 at 2.88 and 6 at 3.16 Å) and 3 In at 3.07 Å. In has 6 Ti at 3.07 Å and 6 In at 3.16 Å [anticuboctahedron]. C has 6 Ti at 2.14 Å [CTi₆ octahedron, angles 85 to 95°].", "Formation energy: −0.697 eV per atom, from ω-Ti (space group P6/mmm, ferrimagnetic in LAK, unlike the real metal; LAK puts this form 16 meV per atom lower than hcp Ti), tetragonal In (space group I4/mmm) and graphite (space group P6_3/mmc).", "Magnetism: no moments. No lower state came from starting with parallel spins.", "Band gap (LAK): none, so it is a metal. Its electrons could fill whole bands, but these overlap the next by at least 1.91 eV. The density of states at the Fermi level, averaged over about 0.1 eV, is 0.27 per eV per atom."]}, "run_times": {"this_calculation": ["VASP, LAK single point, 4 runs (8 atoms): from 2.7 min (300 k-points, light settings) to 5.0 min (507 k-points) on 4 vCPUs (AMD EPYC), summing to 15 min.", "The learned potential PET-OMat, finite-difference Hessian to precondition DFT's relaxation (8 atoms): 9 s on 4 vCPUs (AMD EPYC).", "VASP, LAK relaxation (8 atoms, 300 k-points, 3 steps): 7.2 min on 4 vCPUs (AMD EPYC).", "VASP, LAK single point with band energies (8 atoms, 441 k-points, bands at 114 k-points): 14 min on 4 vCPUs (Intel Xeon).", "Together these used 2.4 vCPU-hours."]}}